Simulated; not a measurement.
{"series": "Capture at the levels of C_O–F_i in α-quartz SiO₂", "what_changes": "the charge", "about": "These values are gathered from the members' own records, and the series may have further members that aren't given here. A pair of members is compared in the methods that have both. The methods disagree on it if two put it in opposite orders, each by more than any stated margin, and it's otherwise too close to tell if one is within that margin. Signs are counted likewise. A percentage is null where the mean size is within the margin. Agreement between methods doesn't show that they're right.", "quantities": [{"quantity": "the level above the valence band, in eV", "methods_and_checks": ["DFT, in supercells of 120 to 224 sites, with the screened hybrid HSE06, r²SCAN with 1/ε∞ of exact exchange (DD-r²SCAN), the middle-range hybrid HISS and plain r²SCAN. Each has its own band edges and its own curves, along the line between the two charges' minima. A small v is a vacancy. HSE06's levels passed their lab check, missing 55 measured ones, mostly in Si, Ge and GaN, by 0.13 eV on average (10% of the gap), while HISS's and r²SCAN's failed it. HSE06's differences within a host missed by 0.14 eV, nearly their own mean size, its only three in oxides were about 0.4 eV too shallow, and no gate oxide or silicon nitride was checked."], "members": [{"member": "(+1/0)", "note": "Its own record has further notes.", "HSE06": 2.38, "DD-r²SCAN": 3.88, "HISS": 2.97, "r²SCAN": 1.49}, {"member": "(0/-1)", "note": "Its own record has further notes.", "HSE06": 5.58, "DD-r²SCAN": 7.49, "HISS": 6.38, "r²SCAN": 4.73}], "agreement": {"margin": 0.03, "all methods": {"on_each_member's_sign": {"agree": 2, "disagree": 0}, "on_each_pair's_order": {"agree": 1, "disagree": 0}}, "DD-r²SCAN against HSE06": {"on_each_member's_sign": {"agree": 2, "disagree": 0}, "on_each_pair's_order": {"agree": 1, "disagree": 0}, "mean_difference": 1.71, "mean_absolute_difference_as_percent_of_the_mean_size": 42.8, "mean_absolute_difference_in_changes_between_members_as_percent_of_their_mean_size": 12.8}, "HISS against HSE06": {"on_each_member's_sign": {"agree": 2, "disagree": 0}, "on_each_pair's_order": {"agree": 1, "disagree": 0}, "mean_difference": 0.695, "mean_absolute_difference_as_percent_of_the_mean_size": 17.5, "mean_absolute_difference_in_changes_between_members_as_percent_of_their_mean_size": 6.6}, "r²SCAN against HSE06": {"on_each_member's_sign": {"agree": 2, "disagree": 0}, "on_each_pair's_order": {"agree": 1, "disagree": 0}, "mean_difference": -0.87, "mean_absolute_difference_as_percent_of_the_mean_size": 21.9, "mean_absolute_difference_in_changes_between_members_as_percent_of_their_mean_size": 1.3}}}, {"quantity": "the mean of the two charges' relaxation energies, in eV", "methods_and_checks": ["DFT, in supercells of 120 to 224 sites, with the screened hybrid HSE06, r²SCAN with 1/ε∞ of exact exchange (DD-r²SCAN), the middle-range hybrid HISS and plain r²SCAN. Each has its own band edges and its own curves, along the line between the two charges' minima. A small v is a vacancy. These missed their lab check: 20 in HSE06, mostly in GaN, were too large by 0.17 eV on average (53% of their mean), as an offset and not a factor, though changes within a host were good to 28%."], "members": [{"member": "(+1/0)", "note": "Its own record has further notes.", "HSE06": 1.29, "DD-r²SCAN": 1.41, "HISS": 1.39, "r²SCAN": 1.17}, {"member": "(0/-1)", "note": "Its own record has further notes.", "HSE06": 1.3, "DD-r²SCAN": 1.34, "HISS": 1.34, "r²SCAN": 1.27}], "agreement": {"margin": 0.03, "all methods": {"on_each_member's_sign": {"agree": 2, "disagree": 0}, "on_each_pair's_order": {"agree": 0, "disagree": 1}}, "DD-r²SCAN against HSE06": {"on_each_member's_sign": {"agree": 2, "disagree": 0}, "on_each_pair's_order": {"agree": 0, "disagree": 0, "too_close_to_tell": 1}, "mean_difference": 0.08, "mean_absolute_difference_as_percent_of_the_mean_size": 6.2, "mean_absolute_difference_in_changes_between_members_as_percent_of_their_mean_size": null}, "HISS against HSE06": {"on_each_member's_sign": {"agree": 2, "disagree": 0}, "on_each_pair's_order": {"agree": 0, "disagree": 0, "too_close_to_tell": 1}, "mean_difference": 0.07, "mean_absolute_difference_as_percent_of_the_mean_size": 5.4, "mean_absolute_difference_in_changes_between_members_as_percent_of_their_mean_size": null}, "r²SCAN against HSE06": {"on_each_member's_sign": {"agree": 2, "disagree": 0}, "on_each_pair's_order": {"agree": 0, "disagree": 0, "too_close_to_tell": 1}, "mean_difference": -0.075, "mean_absolute_difference_as_percent_of_the_mean_size": 5.8, "mean_absolute_difference_in_changes_between_members_as_percent_of_their_mean_size": null}}}]}